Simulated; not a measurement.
{"material": "amorphous SiO₂/largely crystalline HfO₂ with an oxide layer of 75% Mg and 25% La", "family": "dipole layers between amorphous silica and largely crystalline hafnia", "design": {"dopant": "La", "codopant": "Mg", "share": 75}, "added_cations_1e14_per_cm2": {"La": 1.81, "Mg": 5.44}, "method": "Learned potentials made this structure. NEP89 quenched the two films, and PET-MAD relaxed them, and then, with every mass set to 25 u, melted the middle of the stack at 5000 K, held it at 3200 K for 4.5 ps, cooled it to 1400 K in 9 ps and then to 100 K, and relaxed it. r²SCAN at 500 eV (PAW, Γ point, dipole correction) then relaxed it for up to 12 steps, towards 0.12 eV/Å. Atoms tagged 0 stayed where the potentials put them, and those tagged 2 moved as one body. The undoped stacks' and crystalline oxides' values were calculated beforehand in the DFT code, with the same PAW files. A threshold shift is the vacuum step of a blank, which is the same stack with a layer of HfO₂, less this stack's.", "check_against_measurements": "This method missed its check: for six elements, differences between mean shifts were 0.32 V off, where 0.25 was allowed and predicting no change gives 0.44. That supports a large change's direction, and not its size. The other quantities are unchecked.", "limits": "There is no silicon channel, gate metal or fixed charge, and the layer was put at the interface by hand. The potentials have no explicit long-range electrostatics. PET-MAD's energies favour large dipoles more than r²SCAN's do, so it probably exaggerates differences between layers. The slab's free faces can set its gap. The melt's height is fixed by an assumed volume for each oxide, which the added thickness mostly repeats.", "note": "This is one small glass. Its step scatters from glass to glass by 0.6 to 1.2 V, depending on the layer, so only the mean of many is a prediction. A state's shares are as the DFT code divides it among the atoms, and another division would give other shares.", "zero_of_the_shifts": "The blank only adds HfO₂ to HfO₂, which should shift nothing, yet its vacuum step lies 0.26 ± 0.05 V from that of the stack with no layer, for an unknown cause. So the zero of these shifts is unsure by about that much, and those from the blank were mostly more negative than the measured ones.", "threshold_shift_of_all_cells_V": {"mean": -0.414, "standard_error": 0.083, "cells": 127, "mean_from_the_stack_with_no_layer": -0.152}, "r2SCAN": {"vacuum_step_hafnia_less_silica_eV": -1.082, "slab_gap_eV": 4.328, "highest_filled_state_shares": {"O": 0.92, "Si": 0.0, "Hf": 0.03, "La": 0.02, "Mg": 0.03}, "lowest_empty_state_shares": {"O": 0.55, "Si": 0.04, "Hf": 0.09, "La": 0.13, "Mg": 0.2}, "threshold_shift_V": -0.562, "largest_force_left_eV_per_angstrom": 0.069, "dopants": {"La": {"effective_coordination_number": 4.81, "oxygen_bond_angstrom": 2.41, "share_of_its_oxygens_on_Si": 0.33, "share_of_its_oxygens_on_Hf": 0.75}, "Mg": {"effective_coordination_number": 4.2, "oxygen_bond_angstrom": 2.025, "share_of_its_oxygens_on_Si": 0.29, "share_of_its_oxygens_on_Hf": 0.71}}, "Si_O_Si_bridges": 44, "oxygens_on_one_Si": 8, "O_O_bonds": 0}, "structure_from_the_learned_potentials": {"cell_angstrom": [10.5, 10.5, 28.0], "elements": "O Si Si O O Si Si O O Si O O Si O O O O O Si O O O O O O O O O Si O O Si O O O Si Si O O O Si O O O Si O O Si O O Si Si Si O Si O O O O Si O O Si Si Si O Si Si O O O O O O Hf O Hf Hf O O O O Hf Hf O Hf O O O O O O Hf Hf O O Hf Hf O O Hf O O Hf Hf O O O O Hf Hf O O Hf O O Hf O O O O O Hf O O Hf O Hf O Hf O O O O Hf O O O Hf O O O O Hf O O La O Mg Mg La O Mg Mg O Mg O O O O Mg", "tags": "01110100000101101000111101010101000000001111011110100011100101011101100111221122212122111222121122112212222111121121112212121211122222121122112111111111111111111", "positions_angstrom": [[0.079, 10.281, 7.512], [5.987, 3.676, 11.42], [7.646, 5.744, 10.494], [1.215, 3.52, 9.665], [1.404, 2.57, 7.308], [7.351, 3.458, 8.847], [5.028, 10.358, 6.876], [2.867, 2.865, 5.198], [10.083, 4.404, 7.532], [9.795, 4.608, 5.92], [2.537, 8.238, 8.28], [6.623, 3.254, 12.845], [1.362, 2.436, 5.687], [8.95, 9.17, 11.686], [2.155, 2.578, 12.193], [9.0, 10.304, 5.353], [7.609, 7.317, 10.377], [5.268, 10.115, 8.455], [1.043, 3.939, 8.108], [8.203, 4.44, 5.569], [8.459, 9.304, 9.07], [7.587, 5.071, 9.014], [10.211, 2.67, 11.65], [0.466, 8.69, 10.118], [4.459, 1.349, 6.573], [0.98, 9.521, 12.741], [0.972, 0.906, 5.296], [4.492, 7.884, 9.957], [0.024, 10.211, 5.874], [8.933, 5.27, 11.382], [4.045, 9.175, 6.343], [3.721, 2.708, 12.719], [6.815, 3.069, 7.352], [0.403, 8.743, 5.353], [2.076, 5.134, 7.713], [9.358, 0.05, 8.564], [3.682, 5.298, 7.935], [0.218, 3.483, 5.16], [10.279, 6.094, 5.47], [7.656, 1.917, 5.233], [3.536, 6.62, 10.426], [6.539, 3.52, 18.415], [6.325, 5.264, 11.281], [1.039, 4.907, 11.842], [0.621, 7.326, 6.093], [4.055, 5.382, 9.498], [4.032, 1.171, 13.146], [4.918, 9.447, 9.914], [6.396, 9.556, 10.804], [2.228, 7.192, 5.883], [0.026, 8.694, 11.724], [4.264, 2.882, 6.044], [7.805, 0.562, 6.098], [8.265, 0.832, 7.643], [9.126, 1.876, 10.688], [3.98, 10.285, 10.891], [8.726, 2.832, 9.432], [6.435, 10.212, 6.094], [4.238, 3.925, 7.301], [10.184, 5.624, 12.364], [4.31, 6.599, 7.181], [1.93, 6.692, 10.023], [3.308, 7.849, 6.892], [1.116, 3.418, 11.272], [1.185, 7.739, 9.004], [9.972, 0.755, 9.867], [7.058, 3.302, 5.781], [7.881, 8.88, 10.505], [3.644, 6.399, 12.002], [5.545, 3.432, 5.164], [0.199, 7.421, 7.678], [8.084, 1.364, 11.759], [9.612, 7.331, 18.998], [3.97, 3.521, 14.093], [4.024, 3.814, 21.314], [0.142, 3.817, 22.789], [0.364, 9.049, 18.664], [3.084, 7.331, 17.542], [5.439, 5.569, 20.832], [2.91, 5.564, 21.026], [2.584, 0.313, 22.837], [10.018, 5.035, 13.872], [6.688, 2.063, 22.415], [0.273, 5.635, 18.733], [8.161, 5.564, 21.027], [6.688, 9.063, 22.415], [9.777, 5.338, 16.858], [9.507, 0.24, 19.26], [4.233, 5.517, 17.193], [7.833, 7.313, 22.839], [5.393, 3.817, 22.787], [5.437, 2.067, 20.829], [0.847, 5.707, 15.372], [1.439, 9.062, 22.416], [4.294, 9.051, 17.12], [9.426, 3.948, 19.179], [1.438, 5.563, 22.417], [4.025, 7.314, 21.316], [10.453, 7.583, 15.18], [2.039, 0.399, 15.389], [1.438, 2.063, 22.415], [0.143, 0.317, 22.788], [3.616, 2.093, 16.902], [9.276, 3.814, 21.315], [9.275, 7.316, 21.315], [0.142, 7.319, 22.791], [0.188, 2.068, 20.831], [4.127, 3.816, 19.168], [4.522, 7.289, 19.091], [4.132, 7.076, 13.798], [5.566, 5.326, 18.705], [2.911, 9.063, 21.027], [1.714, 5.768, 17.286], [2.885, 3.946, 17.419], [7.834, 0.313, 22.838], [6.491, 0.587, 18.296], [0.393, 9.615, 15.231], [4.343, 8.976, 13.36], [2.583, 7.311, 22.839], [2.91, 2.066, 21.026], [1.713, 3.793, 15.68], [8.16, 9.065, 21.027], [8.142, 3.888, 17.324], [2.584, 3.813, 22.84], [1.687, 7.408, 19.054], [9.274, 0.315, 21.314], [9.565, 0.387, 14.612], [2.98, 0.154, 17.286], [1.378, 0.544, 18.423], [4.024, 0.315, 21.314], [5.392, 0.318, 22.788], [0.189, 5.569, 20.832], [8.161, 2.065, 21.025], [5.392, 7.317, 22.79], [5.623, 9.35, 18.674], [0.189, 9.067, 20.831], [7.216, 5.799, 17.694], [9.738, 9.444, 16.962], [6.689, 5.563, 22.416], [5.439, 9.067, 20.832], [1.746, 8.909, 17.048], [1.372, 3.631, 18.656], [7.834, 3.813, 22.839], [0.036, 2.058, 18.749], [7.243, 8.721, 17.776], [10.48, 7.188, 12.306], [8.793, 2.396, 13.839], [6.308, 2.967, 9.985], [8.268, 0.144, 17.696], [5.903, 4.278, 14.423], [8.301, 7.358, 16.446], [2.639, 6.78, 15.131], [2.748, 2.217, 15.063], [5.324, 2.037, 18.832], [4.402, 3.408, 11.465], [2.836, 10.133, 12.568], [4.067, 0.295, 19.127], [7.483, 3.608, 15.474], [9.168, 2.072, 17.29], [5.725, 6.226, 14.441], [5.364, 10.377, 12.4]]}, "structure_after_r2SCAN": {"cell_angstrom": [10.5, 10.5, 28.0], "elements": "O Si Si O O Si Si O O Si O O Si O O O O O Si O O O O O O O O O Si O O Si O O O Si Si O O O Si O O O Si O O Si O O Si Si Si O Si O O O O Si O O Si Si Si O Si Si O O O O O O Hf O Hf Hf O O O O Hf Hf O Hf O O O O O O Hf Hf O O Hf Hf O O Hf O O Hf Hf O O O O Hf Hf O O Hf O O Hf O O O O O Hf O O Hf O Hf O Hf O O O O Hf O O O Hf O O O O Hf O O La O Mg Mg La O Mg Mg O Mg O O O O Mg", "tags": "01110100000101101000111101010101000000001111011110100011100101011101100111221122212122111222121122112212222111121121112212121211122222121122112111111111111111111", "positions_angstrom": [[0.079, 10.281, 7.512], [5.678, 3.818, 11.267], [7.464, 5.878, 10.292], [1.12, 3.514, 9.671], [1.404, 2.57, 7.308], [7.208, 3.529, 8.83], [5.028, 10.358, 6.876], [2.867, 2.865, 5.198], [10.083, 4.404, 7.532], [9.795, 4.608, 5.92], [2.537, 8.238, 8.28], [6.137, 3.372, 12.746], [1.362, 2.436, 5.687], [8.804, 9.119, 11.607], [1.941, 2.576, 12.209], [9.0, 10.304, 5.353], [7.275, 7.436, 10.178], [5.268, 10.115, 8.455], [1.043, 3.939, 8.108], [8.203, 4.44, 5.569], [8.426, 9.311, 9.026], [7.367, 5.15, 8.853], [9.98, 2.745, 11.643], [0.427, 8.806, 10.032], [4.459, 1.349, 6.573], [0.744, 9.753, 12.624], [0.972, 0.906, 5.296], [4.375, 7.981, 10.02], [0.024, 10.211, 5.874], [8.899, 5.54, 10.974], [4.045, 9.175, 6.343], [3.548, 2.879, 12.63], [6.815, 3.069, 7.352], [0.403, 8.743, 5.353], [2.076, 5.134, 7.713], [9.358, 0.05, 8.564], [3.682, 5.298, 7.935], [0.218, 3.483, 5.16], [10.279, 6.094, 5.47], [7.656, 1.917, 5.233], [3.437, 6.698, 10.432], [5.677, 3.989, 17.978], [6.242, 5.348, 11.202], [0.853, 4.92, 11.836], [0.621, 7.326, 6.093], [4.011, 5.482, 9.499], [3.993, 1.391, 13.014], [4.808, 9.536, 9.914], [6.286, 9.671, 10.783], [2.228, 7.192, 5.883], [-0.082, 8.8, 11.619], [4.264, 2.882, 6.044], [7.805, 0.562, 6.098], [8.265, 0.832, 7.643], [8.912, 1.928, 10.685], [3.854, 10.454, 10.788], [8.558, 2.926, 9.454], [6.435, 10.212, 6.094], [4.238, 3.925, 7.301], [10.009, 5.772, 12.12], [4.31, 6.599, 7.181], [1.833, 6.729, 10.02], [3.308, 7.849, 6.892], [0.91, 3.43, 11.268], [1.156, 7.787, 8.983], [9.821, 0.82, 9.896], [7.058, 3.302, 5.781], [7.721, 8.941, 10.418], [3.499, 6.503, 12.018], [5.545, 3.432, 5.164], [0.199, 7.421, 7.678], [7.769, 1.498, 11.678], [8.773, 7.808, 18.694], [3.558, 3.799, 13.947], [3.163, 4.3, 20.938], [-0.719, 4.303, 22.412], [-0.491, 9.52, 18.299], [2.293, 7.824, 17.165], [4.578, 6.055, 20.455], [2.049, 6.05, 20.65], [1.723, 0.799, 22.46], [9.481, 5.305, 13.571], [5.827, 2.55, 22.038], [-0.535, 6.159, 18.38], [7.3, 6.051, 20.65], [5.828, 9.549, 22.038], [9.019, 5.864, 16.499], [8.659, 0.712, 18.87], [3.466, 5.994, 16.82], [6.972, 7.799, 22.462], [4.532, 4.303, 22.41], [4.576, 2.553, 20.452], [0.123, 6.211, 15.08], [0.578, 9.548, 22.039], [3.481, 9.548, 16.744], [8.602, 4.419, 18.813], [0.578, 6.049, 22.04], [3.164, 7.801, 20.939], [9.682, 8.005, 14.763], [1.338, 0.886, 15.01], [0.577, 2.55, 22.038], [-0.718, 0.803, 22.411], [2.813, 2.576, 16.588], [8.415, 4.3, 20.938], [8.414, 7.802, 20.938], [-0.719, 7.805, 22.414], [-0.673, 2.554, 20.454], [3.303, 4.318, 18.814], [3.706, 7.776, 18.714], [3.683, 7.429, 13.754], [4.76, 5.817, 18.343], [2.05, 9.549, 20.65], [0.954, 6.23, 16.97], [2.106, 4.422, 17.094], [6.973, 0.799, 22.46], [5.709, 1.053, 17.968], [-0.259, 9.976, 14.912], [4.077, 9.24, 13.239], [1.722, 7.797, 22.462], [2.049, 2.552, 20.649], [1.024, 4.313, 15.288], [7.299, 9.551, 20.65], [7.371, 4.391, 17.066], [1.724, 4.3, 22.463], [0.842, 7.897, 18.664], [8.413, 0.801, 20.937], [8.878, 0.705, 14.332], [2.176, 0.65, 16.933], [0.55, 1.016, 18.047], [3.163, 0.801, 20.937], [4.531, 0.805, 22.411], [-0.671, 6.055, 20.455], [7.3, 2.552, 20.648], [4.531, 7.804, 22.413], [4.818, 9.824, 18.288], [-0.672, 9.554, 20.454], [6.463, 6.282, 17.42], [8.933, 9.814, 16.595], [5.828, 6.049, 22.039], [4.578, 9.554, 20.455], [0.94, 9.4, 16.677], [0.537, 4.09, 18.256], [6.974, 4.299, 22.462], [-0.774, 2.514, 18.376], [6.345, 9.204, 17.213], [10.543, 7.285, 12.179], [8.279, 2.783, 13.773], [6.062, 3.078, 9.88], [7.459, 0.571, 17.272], [5.378, 4.679, 14.192], [7.395, 7.758, 15.924], [1.999, 7.319, 14.916], [1.979, 2.739, 14.708], [4.5, 2.497, 18.451], [4.072, 3.62, 11.306], [2.628, 10.47, 12.463], [3.256, 0.765, 18.752], [6.939, 4.157, 15.171], [8.399, 2.541, 16.878], [5.318, 6.669, 14.453], [5.268, 10.626, 12.301]]}, "run_times": ["melt and quench of 2 cells with the learned potential PET-MAD, 64 runs (161 atoms): 1,964 to 5,217 s each on 4 vCPUs (AMD EPYC, Intel Xeon).", "r²SCAN relaxation, 127 runs (161 atoms): 102 to 968 s each on 16 vCPUs (AMD EPYC, Intel Xeon).", "HSE06 single point, 4 runs (161 atoms): 380 to 702 s each on 16 vCPUs (AMD EPYC, Intel Xeon)."]}